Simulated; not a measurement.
{"subject": "Diffusion of one Pt adatom on bare C54-TiSi₂(001)", "series": ["Adatoms on bare C54-TiSi₂(001), in which the adatom changes", "Pt adatoms on bare faces of compounds and semiconductors, in which the substrate changes"], "substrate": "The cell has Ti₃₂Si₆₄ and one adatom, in 12.55 × 12.62 Å at 98°, and is 22.0 Å high. The slab was cut from the bulk crystal, with 4 atomic layers. The lowest 2 are held at the bulk's places. Its lattice constants are r²SCAN+rVV10's. This four-layer slab takes a slight (2×1) distortion, which is calculated and not a measured one. This clean face is only metastable. The clean slab was relaxed in each semilocal method, also from one random shake, which found nothing lower by over 0.02 eV.", "method": {"r²SCAN+rVV10": "Plane-wave PAW in the DFT code, with a cutoff of 570 eV (the middle of a smooth one), 3 × 3 k-points centred on Γ, Gaussian smearing of 0.15 eV extrapolated to zero, and a dipole correction. Sites and saddles were run without spin, unless a test of each found a lower magnetic state. Each site and saddle is converged to 0.03 eV/Å on DFT's own forces, and each saddle's DFT curvature along its path is negative or nearly zero, unless a doubt says otherwise. Forces had an SCF tolerance of 1e-6 eV an atom, which is looser than the default. Each energy had the default, and the program's search for lower electronic states.", "rev-vdW-DF2": "Converged in the same way in the same cell, with a cutoff of 420 eV. Its points began at r²SCAN+rVV10's, and it had no search of its own for other sites or paths.", "RPBE": "Converged in the same way in the same cell, with a cutoff of 420 eV. r²SCAN+rVV10's points didn't give its barriers, so it had a search of its own, from those paths.", "search": "The learned potential PET-MAD-S v1.6.0, corrected to this case's 117 r²SCAN+rVV10 points, proposed the structures. From 14 unlike places it found 7 sites and traced 15 paths between sites. Exchange with the surface's atoms isn't covered. Every energy here is DFT's, but which sites a saddle joins, and the stability of each point in other directions, rest on that corrected potential.", "left_out": "The energies have no zero-point or thermal part, and no spin–orbit coupling. The cell is neutral, and the surface has no defects but those named."}, "known_errors": ["Against 87 measured barriers on flat faces, mostly of metals, r²SCAN+rVV10's median error is 26% (0.08 eV), more often too high than too low, which misses our mark of 20%. Between cases that share an adatom or a substrate and differ by over 0.1 eV, it has the right order in 169 of 186 pairs, with a mean error of 47% of the mean difference. The measurements have errors too, and those of different laboratories sometimes differ severalfold. Only 9 of them aren't on metals (Ge(001), Si(001), TiO2(110), graphene), and there the median error is 31% (0.09 eV), or 26% in PBEsol.", "Against 26 measured adsorption energies of metal atoms, nearly all on metals, r²SCAN+rVV10's median error is 26% (0.53 eV; always guessing the measured median gives 15%), and it binds too strongly in 21. That misses our mark of 10%.", "A harder search from other starts, begun on another potential, was made for 19 random cases of this sort (4 slower ones, on the less symmetric faces above all, had not ended, and may do worse). It changed 1 of 18 barriers by over 0.03 eV (+0.12 eV), and 3 more had a value in only one of the searches. Rearranged structures are only met by chance, and it met one over 0.1 eV below the usual search's lowest in 4 of those cases. In one its lowest site was 0.1 eV (3%) lower.", "Thicker or wider slabs of this sort weren't tried with an adatom."], "meanings": "An adsorption energy is from the clean slab and the free atom, and is negative where the atom binds. A barrier for hopping is the highest saddle on the lowest route that was found from the adatom's lowest site to a copy of it, less that site's energy. A structure counts as rearranged, and not as a site, if an atom of the slab has left its place, or if the adatom lies over 2 Å below where it would touch the slab from above (by covalent radii).", "doubts": ["Some of these results are doubtful; see the notes after them."], "energies_eV": {"barrier for hopping, in the easiest direction": {"r²SCAN+rVV10": 0.655, "rev-vdW-DF2": 0.565}, "adsorption energy": {"r²SCAN+rVV10": -6.866, "rev-vdW-DF2": -6.673, "RPBE": -5.795}, "adsorption energy in the rearranged structure": {"r²SCAN+rVV10": -8.123}}, "not_found": ["The barrier for hopping in the easiest direction isn't given in RPBE, as RPBE's lowest route runs below the site from which it starts, by 0.37 eV on the corrected potential, so the atom may be trapped on the way. That route's top lies 0.49 eV above the site.", "r²SCAN+rVV10 has no barrier for hopping in any other direction, as it didn't converge on a saddle at the top of the path.", "The barrier for hopping in any other direction isn't given in RPBE, as RPBE's lowest route runs below the site from which it starts, by 0.37 eV on the corrected potential, so the atom may be trapped on the way. That route's top lies 0.58 eV above the site."], "agreement_between_methods": ["The barrier for hopping spans 0.090 eV among these 2 methods, or 15% of their mean size.", "The adsorption energy spans 1.071 eV among these 3 methods, or 17% of their mean size.", "They agree on the sign of each energy that more than one of them gives."], "routes_in_r²SCAN+rVV10": {"barrier for hopping, in the easiest direction": "On the corrected potential the route has 3 moves, of 2.2, 0.8 and 2.2 Å, and advances by (3.6, -3.1) Å."}, "sites_and_saddles_in_r²SCAN+rVV10": {"lowest site": {"nearest_neighbours_A": "2 Si at 2.28, 2 Ti at 2.79", "height_over_the_clean_slab's_outermost_atom_A": 1.51, "most_displaced_atom_of_the_slab": "Si, by 0.41 Å", "adatom's_Bader_charge_e": -1.56, "adatom's_Hirshfeld_moment_muB": 0.0, "change_in_the_work_function_eV": 0.08, "atoms_around_the_adatom_A": "Pt 0.00 0.00 0.00; Si -1.74 0.50 -1.39; Si 1.74 -0.50 -1.39; Ti 0.47 2.23 -1.60; Ti -0.47 -2.24 -1.60; Si 3.20 1.63 -1.60; Si -3.20 -1.63 -1.59; Si 0.95 0.98 -3.69; Si -0.95 -0.99 -3.69; Si -2.38 2.85 -1.54; Si 2.38 -2.85 -1.54"}, "saddle of the hop in the easiest direction": {"energy_over_the_lowest_site_eV": 0.655, "nearest_neighbours_A": "1 Si at 2.25, 1 Ti at 2.46", "height_over_the_clean_slab's_outermost_atom_A": 1.45, "most_displaced_atom_of_the_slab": "Si, by 0.58 Å", "adatom's_Bader_charge_e": -1.29, "adatom's_Hirshfeld_moment_muB": 0.0, "change_in_the_work_function_eV": 0.14, "adatom's_rough_share_of_the_motion_along_the_path": 0.79, "atoms_around_the_adatom_A": "Pt 0.00 0.00 0.00; Si 1.01 1.14 -1.66; Ti -1.41 -1.29 -1.55; Si 1.36 -1.66 -1.27; Si -2.07 1.50 -1.28; Ti -0.18 3.45 -1.53; Ti 1.12 -0.47 -3.63; Ti 3.51 0.30 -1.56; Si -1.63 0.12 -3.60; Si -0.34 -3.66 -1.54; Si 2.71 2.85 -1.46"}, "other site 1": {"energy_over_the_lowest_site_eV": 0.231, "nearest_neighbours_A": "1 Si at 2.30, 1 Si at 2.31, 1 Ti at 2.61", "height_over_the_clean_slab's_outermost_atom_A": 1.62, "most_displaced_atom_of_the_slab": "Si, by 0.31 Å", "adatom's_Bader_charge_e": -1.44, "adatom's_Hirshfeld_moment_muB": 0.01, "cell's_moment_muB": 0.92, "change_in_the_work_function_eV": 0.09, "atoms_around_the_adatom_A": "Pt 0.00 0.00 0.00; Si 0.10 -1.60 -1.65; Si -0.95 1.31 -1.65; Ti 1.92 0.64 -1.64; Ti -2.67 -0.86 -1.74; Si 1.04 3.11 -1.71; Ti -0.38 -0.12 -3.76; Si 2.78 -2.09 -1.63; Si -1.80 -3.32 -1.67"}, "rearranged structure": {"energy_over_the_lowest_site_eV": -1.257, "place": "beneath the surface", "nearest_neighbours_A": "1 Si at 2.33, 1 Si at 2.37, 1 Si at 2.39, 1 Si at 2.40, 1 Si at 2.58, 1 Ti at 2.67, 1 Ti at 2.68, 1 Ti at 2.86, 1 Ti at 2.98", "height_over_the_clean_slab's_outermost_atom_A": -0.42, "most_displaced_atom_of_the_slab": "Si, by 1.56 Å, with its neighbours 1 Si at 2.30, 1 Pt at 2.40, 1 Si at 2.51, 1 Ti at 2.68, 1 Ti at 2.82, 1 Ti at 3.06 Å", "adatom's_Bader_charge_e": -2.33, "adatom's_Hirshfeld_moment_muB": 0.0, "change_in_the_work_function_eV": 0.26, "atoms_around_the_adatom_A": "Pt 0.00 0.00 0.00; Si 1.00 1.84 1.02; Si -1.39 0.47 -1.86; Si 1.56 -0.32 -1.78; Si -0.57 -1.90 1.36; Si -2.47 -0.65 0.30; Ti -1.88 1.84 0.42; Ti 2.09 -1.62 0.47; Ti -0.39 -2.28 -1.68; Ti 0.55 2.39 -1.69; Si 3.77 0.47 0.49; Si 0.12 -3.84 0.34; Si 0.03 3.87 0.41; Si -3.10 -1.79 -1.76; Si 2.36 -2.82 -1.77; Si 3.27 1.79 -1.69; Si -2.20 3.01 -1.77; Si 0.57 -1.25 -3.92; Si -0.38 1.36 -3.92"}}, "in_the_other_searches": {"RPBE": {"lowest site": {"nearest_neighbours_A": "2 Si at 2.36, 2 Ti at 2.87", "size_of_the_adatom's_moment_muB": 0.0}, "saddle of the easiest hop": {"nearest_neighbours_A": "1 Si at 2.34, 1 Si at 2.38, 1 Ti at 2.60, 1 Ti at 3.09", "size_of_the_adatom's_moment_muB": 0.0}}}, "clean_surface": {"work_function_eV": {"r²SCAN+rVV10": 3.84, "rev-vdW-DF2": 4.03, "RPBE": 3.66}, "top_layer's_d_band_centre_from_the_Fermi_level_eV": {"r²SCAN+rVV10": {"Ti": 1.0}}}, "free_atom": {"moment_muB": {"r²SCAN+rVV10": 2.0, "rev-vdW-DF2": 2.0, "RPBE": 2.0}, "has_fractional_occupations_in": ["rev-vdW-DF2"]}, "notes_on_the_results": {"doubts": ["r²SCAN+rVV10 converged on a lower saddle than the one given, which the search's last paths don't include, so it may have missed a lower route.", "r²SCAN+rVV10 converged on a lower minimum than the one given, which the search's last paths don't include, so it may have missed a lower site.", "RPBE converged on a lower minimum than the one given, which the search's last paths don't include, so it may have missed a lower site.", "The search met a structure in which the atom has gone beneath the surface, or displaced or reacted with its atoms, and which is 1.26 eV lower in r²SCAN+rVV10 and 0.36 eV lower in RPBE. So any barriers are those of a metastable adatom, and the barrier to that structure, which wasn't calculated, may be lower.", "In r²SCAN+rVV10 and RPBE a path between sites that is lower than the hop leads down into a rearranged structure, on the corrected potential. It wasn't counted as a hop, so the atom may well sink or react before it hops, and no rates are given."]}, "run_times": ["r²SCAN+rVV10 relaxation of a clean slab (96 atoms): 609 s on 16 vCPUs (AMD EPYC).", "search for sites and paths on the learned potential PET-MAD-S v1.6.0 (97 atoms): 673 s on 8 vCPUs (AMD EPYC).", "r²SCAN+rVV10 single points that steer the search in the DFT code, 18 runs (97 atoms): 12 to 40 s each on one H100.", "search for sites and paths on the learned potential PET-MAD-S v1.6.0, corrected to the DFT points so far, 11 runs (97 atoms): 561 to 4,690 s each on 8 vCPUs (AMD EPYC, Intel Xeon).", "r²SCAN+rVV10 points that settle a minimum, and its search for lower states, in the DFT code, 5 runs (97 atoms): 64 to 106 s each on one H100.", "r²SCAN+rVV10 points that settle a saddle, and its search for lower states, in the DFT code, 11 runs (97 atoms): 44 to 136 s each on one H100.", "search for sites and paths on the learned potential PET-MAD-S v1.6.0, corrected to the DFT points so far, 3 runs (97 atoms): 599 to 3,334 s each on 16 vCPUs (AMD EPYC, Intel Xeon).", "r²SCAN+rVV10 single point of a clean slab, with the search for lower states, in the DFT code (96 atoms): 3,479 s on 16 vCPUs (Intel Xeon).", "r²SCAN+rVV10 states of a free atom in the DFT code (1 atoms): 323 s on 8 vCPUs (AMD EPYC).", "r²SCAN+rVV10 single points for the adatom's vibrations in the DFT code, 2 runs (97 atoms): 29 to 30 s each on one H100.", "rev-vdW-DF2 relaxation of a clean slab, 2 runs (96 atoms): 63 to 347 s each on 16 vCPUs (AMD EPYC).", "rev-vdW-DF2 single point of a clean slab, with the search for lower states, in the DFT code (96 atoms): 359 s on 16 vCPUs (AMD EPYC).", "rev-vdW-DF2 states of a free atom in the DFT code (1 atoms): 41 s on 8 vCPUs (AMD EPYC).", "rev-vdW-DF2 points that settle a minimum, and its search for lower states, in the DFT code, 3 runs (97 atoms): 36 to 68 s each on one H100.", "rev-vdW-DF2 points that settle a saddle, and its search for lower states, in the DFT code (97 atoms): 47 s on one H100.", "RPBE relaxation of a clean slab, 2 runs (96 atoms): 68 to 355 s each on 16 vCPUs (AMD EPYC).", "RPBE single point of a clean slab, with the search for lower states, in the DFT code (96 atoms): 402 s on 16 vCPUs (AMD EPYC).", "RPBE states of a free atom in the DFT code (1 atoms): 24 s on 8 vCPUs (AMD EPYC).", "RPBE points that settle a minimum, and its search for lower states, in the DFT code, 9 runs (97 atoms): 37 to 72 s each on one H100.", "RPBE points that settle a saddle, and its search for lower states, in the DFT code, 8 runs (97 atoms): 34 to 79 s each on one H100.", "RPBE single points that steer the search in the DFT code, 9 runs (97 atoms): 14 to 22 s each on one H100."]}